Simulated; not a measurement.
{"formula": "C8H7NS", "space_group": "P2_1", "property": "relaxed structure and formation energy", "method": {"name": "r²SCAN+rVV10", "program": "dft", "known_error": "On molecular and organic crystals with hydrogen in our tests, none with a Hubbard U, it put 14 formation energies 0.1 eV per atom below their measured enthalpies, and made volumes 5% too small, on average. Its competing phases and elements may have used any of our builds. Put on one zero, their energies agreed within 0.13 meV per atom in nine of ten, but about one magnetic run in fifty ended in another state."}, "notes": ["The hull is built from a list of measured and predicted phases of these elements, in the same method. Most of those were relaxed by a learned potential and then loosely by DFT, which in a few left the potential's cell as it was.", "The formation energy leaves out zero-point energy, which matters with so much hydrogen.", "The cohesive energy is relative to free atoms, and not to free molecules.", "An organic compound can lie far above the hull and still keep, since its bonds change only over high barriers.", "The groups are judged by their atoms' distances, and leave out bonds to metals.", "A label such as C1 counts that element's sites, in the structure's order.", "The formation energy is relative to graphite, H₂ molecules, N₂ molecules and orthorhombic S₈.", "Our list of phases has no other structure of this formula, so none was compared.", "In a crystal of molecules, the gap in r²SCAN+rVV10 was typically 35 to 45% narrower than by G₀W₀ in our tests."], "values": {"formation_energy_eV_per_atom": 0.053, "energy_above_hull_meV_per_atom": 234, "cohesive_energy_eV_per_atom": 5.0, "band_gap_eV": 3.63, "gap_is_direct": false, "least_direct_gap_eV": 3.78, "density_g_per_cm3": 1.39, "volume_Å3_per_atom": 10.49, "magnetic_order": "none", "covalent_groups_of_non_metals_per_formula_unit": {"C8H7NS": 1}, "dimensions_of_bonding": 0, "is_polar": true, "nearest_neighbours_Å": {"C–H": 1.08, "C–N": 1.16, "C–C": 1.39, "C–S": 1.67}, "neighbours": {"C1, C3, C5, C6 and C7": "1 H at 1.08 to 1.09 Å and 2 C at 1.39 to 1.40 Å (C–C–C 120°)", "C2": "2 H at 1.09 Å (109° apart), 1 C at 1.49 Å and 1 S at 1.86 Å (C–C–S 113°)", "C4": "3 C (2 at 1.40 and 1 at 1.49 Å)", "C8": "1 N at 1.16 Å and 1 S at 1.67 Å (N–C–S 178°)", "H1, H2, H3, H4, H5, H6 and H7": "1 C at 1.08 to 1.09 Å", "N": "1 C at 1.16 Å", "S": "2 C at 1.67 and 1.86 Å (99° apart)"}, "lowest_mixture_of_other_formulas": [{"formula": "C", "share_of_atoms": 0.426}, {"formula": "(NH4)2S", "space_group": "Fm-3m", "share_of_atoms": 0.243, "formation_energy_eV_per_atom": -0.377, "structure_is_from": "OQMD"}, {"formula": "CH4", "space_group": "I-43m", "share_of_atoms": 0.221, "formation_energy_eV_per_atom": -0.258, "structure_is_from": "the Materials Project"}, {"formula": "(NH4)2S5", "space_group": "P2_1/c", "share_of_atoms": 0.11, "formation_energy_eV_per_atom": -0.3, "structure_is_from": "the Materials Project"}], "energy_above_that_mixture_meV_per_atom": 234}, "measured": ["Measured at 150 K: a = 6.003 Å, b = 7.448 Å, c = 8.511 Å and β = 96.74° (Inorganic Chemistry, 2012; COD 4330943). The relaxed volume is 5.7% smaller. In the measured cell, the relaxed fractional coordinates put every atom but H within 0.07 Å of its measured place, and every H within 0.20 Å. A measured place of H is often rough, above all where it was found with X-rays, which hardly see H and put it too near the atom that it is bonded to.", "Measured: volume 11.12 Å³/atom (150 K, diffraction)."], "structure": {"cell": {"a": 5.9, "b": 7.249, "c": 8.401, "beta": 97.09}, "sites": [["C", "2a", 0.0418, 0, 0.0034], ["C", "2a", 0.0869, 0.9372, 0.2977], ["C", "2a", 0.1177, 0.988, 0.8537], ["C", "2a", 0.1722, 0.9265, 0.1384], ["C", "2a", 0.3259, 0.9038, 0.8381], ["C", "2a", 0.3804, 0.8414, 0.1219], ["C", "2a", 0.4571, 0.8303, 0.9722], ["C", "2a", 0.4558, 0.1068, 0.4501], ["H", "2a", 0.0132, 0.042, 0.7487], ["H", "2a", 0.0986, 0.45, 0.7119], ["H", "2a", 0.1203, 0.5656, 0.984], ["H", "2a", 0.1423, 0.8222, 0.3763], ["H", "2a", 0.3858, 0.8947, 0.7215], ["H", "2a", 0.3822, 0.2625, 0.04], ["H", "2a", 0.4801, 0.7803, 0.2259], ["N", "2a", 0.3491, 0.5804, 0.5184], ["S", "2a", 0.1774, 0.1511, 0.4102]], "relaxed_in": "r²SCAN+rVV10", "before_relaxation": {"source": "a measured one from the Crystallography Open Database", "space_group": "P2_1", "cell": {"a": 6.003, "b": 7.448, "c": 8.511, "beta": 96.74}, "sites": [["C", "2a", 0.0455, 0, 0.007], ["C", "2a", 0.0888, 0.9382, 0.299], ["C", "2a", 0.1203, 0.9879, 0.8589], ["C", "2a", 0.1726, 0.9276, 0.1405], ["C", "2a", 0.3231, 0.9027, 0.8419], ["C", "2a", 0.3744, 0.8413, 0.1219], ["C", "2a", 0.4502, 0.83, 0.9735], ["C", "2a", 0.4522, 0.1037, 0.4473], ["H", "2a", 0.0332, 0.0377, 0.769], ["H", "2a", 0.0771, 0.4313, 0.7154], ["H", "2a", 0.0929, 0.5579, 0.9822], ["H", "2a", 0.1458, 0.8335, 0.3632], ["H", "2a", 0.374, 0.8944, 0.7406], ["H", "2a", 0.4113, 0.2726, 0.0376], ["H", "2a", 0.4609, 0.7899, 0.2112], ["N", "2a", 0.3587, 0.5783, 0.5227], ["S", "2a", 0.1755, 0.1464, 0.4077]]}}, "notes_on_the_results": {"notes": ["DFT reaches this structure both by itself and after a learned potential has taken the relaxation's first steps. No distortion of lower symmetry was looked for, except any that an order of spins or orbitals brings, so the crystal may be unstable against one.", "Its volume ends 6% smaller than in the measured structure from which it began. The calculation leaves out thermal and zero-point expansion.", "The strongest bonds, judged by their lengths, form separate C₈H₇NS groups, and the shortest contact between those is H–N at 2.37 Å. Between atoms other than H it is N–S at 3.28 Å.", "No moments survive from a start with parallel spins.", "The band gap is indirect, from the zone-boundary point k = (0.5, 0, 0) to Γ. The least direct gap lies at a point near k = (0.04, 0, 0.05). Here k is in the reciprocal axes of the conventional cell."]}, "run_times": {"relaxation_and_ground_state": ["The learned potential PET-MAD, first guess at the structure, which DFT may not use (34 atoms): 24 s on 4 vCPUs (AMD EPYC).", "r²SCAN+rVV10 single point, 2 runs (34 atoms, 24 k-points, spin-polarised): 12 s each on 16 vCPUs (AMD EPYC).", "r²SCAN+rVV10 relaxation, 4 runs (34 atoms): from 11 s (24 k-points, 4 steps) to 20 s (24 k-points, 12 steps) on 16 vCPUs (AMD EPYC), summing to 65 s.", "r²SCAN+rVV10 single point with band energies, 3 runs (34 atoms, 24 k-points): from 8 s (bands at 11 k-points) to 14 s (bands at 75 k-points) on 16 vCPUs (AMD EPYC), summing to 32 s.", "Together these used 34 vCPU-minutes."]}}